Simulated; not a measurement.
{"formula": "CaTiO3", "space_group": "P2_1/c", "property": "band gap", "method": {"name": "HSE06, without phonons or spin–orbit coupling, but for the values that name the coupling", "program": "dft"}, "notes": ["HSE06's band edges were sought on its k-mesh, at points where the ground state's bands lie at or near their edges, and where its own levels pointed to a narrower gap. So a place that symmetry doesn't fix is usually taken from those bands, and is only rough.", "Coordinates of k are in the reciprocal axes of the conventional cell."], "values": {"band_gap_eV": 5.3, "gap_type": "indirect, but nearly direct", "valence_top_at": "near k = (0.21, 0, −0.47)", "conduction_bottom_at": "near k = (0, 0, 0.33)", "least_direct_gap_eV": 5.33, "least_direct_gap_at": "near k = (0.12, 0, −0.42)", "band_gap_with_spin_orbit_eV": 5.3}, "measured": ["Measured on CaTiO3 (Pnma): band gap 3.4 eV.", "Measured on CaTiO3 (Pnma): band gap 3.6 eV (approximate).", "Measured on CaTiO3 (perovskite, Pnma): band gap 3.5 eV (approximate).", "Measured on CaTiO3 (orthorhombic perovskite, Pnma): smallest direct gap 3.5 eV (Gamma-Gamma, approximate)."], "structure": {"cell": {"a": 6.336, "b": 6.02, "c": 7.877, "beta": 121.11}, "sites": [["Ca", "4e", 0.0985, 0.0967, 0.3451], ["Ti", "4e", 0.4033, 0.6272, 0.6082], ["O", "4e", 0.1033, 0.7375, 0.9935], ["O", "4e", 0.2871, 0.0679, 0.89], ["O", "4e", 0.443, 0.0525, 0.305]], "relaxed_in": "r²SCAN", "starting_structure": "a calculated one from the Open Quantum Materials Database"}, "ground_state": {"method": "r²SCAN", "program": "dft", "energy_above_hull_meV_per_atom": 93, "band_gap_eV": 4.07, "magnetic_order": "none"}, "notes_on_the_results": {"notes": ["At their nearest, the two edges' k-points lie 0.21 Å⁻¹ apart.", "Spin–orbit coupling doesn't change the gap in r²SCAN on this structure, and so is taken not to change HSE06's.", "The remaining notes are on the crystal's structure and ground state.", "The crystal lies 93 meV per atom above another structure of this formula, a measured one (COD 1567488) in space group Pnma."], "on_the_method": {"known_error": "In our tests on 35 oxides of early transition metals to which it gave over 4 eV, HSE06's gap was always wider than the measured one, mostly an edge of absorption, by 1.0 eV on average."}}, "run_times": {"this_property": ["HSE06 single point with band energies (20 atoms, 3×3×3 k-mesh, bands at 10 k-points): 23 s on 16 vCPUs (AMD EPYC).", "r²SCAN+SOC single point with band energies (20 atoms, 36 k-points, with a search for the band edges over many further k-points): 21 s on 16 vCPUs (AMD EPYC).", "Together these used 12 vCPU-minutes.", "Of these, the runs added for a study of the band edges with spin–orbit coupling (methods run: r²SCAN+SOC) used 5.6 vCPU-minutes.", "A calculation may also rest on runs that weren't added for it."]}}